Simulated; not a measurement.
{"formula": "NbFe2", "space_group": "P6_3/mmc", "property": "relaxed structure and ground state", "method": {"name": "PBE+D3", "program": "dft", "in_general": "The crystal is relaxed with density functional theory in a plane-wave PAW code, using PBE+D3, with spin. That is PBE, a GGA functional, with the D3(BJ) correction for dispersion forces. DFT starts from a learned potential's guess (PET-MAD or PET-OMat) where that lies near the starting structure, and from the starting structure too where the guess goes far. A few collinear magnetic orders are tried wherever a moment survives, and the relaxation keeps the starting symmetry unless such an order lowers it. All this is at 0 K, for perfectly ordered crystals, without zero-point energy, spin–orbit coupling or a Hubbard U."}, "structure": {"cell": {"a": 4.721, "c": 7.78}, "sites": [["Nb", "4f", "1/3", "2/3", 0.0661], ["Fe", "2a", 0, 0, 0], ["Fe", "6h", 0.8292, 0.6584, 0.25]], "relaxed_in": "PBE+D3", "starting_structure": "a calculated one from the Materials Project", "before_relaxation": {"space_group": "P6_3/mmc", "cell": {"a": 4.777, "c": 8.078}, "sites": [["Nb", "4f", "1/3", "2/3", 0.0669], ["Fe", "2a", 0, 0, 0], ["Fe", "6h", 0.8297, 0.6594, 0.25]]}}, "values": {"volume_Å3_per_atom": 12.52, "density_g_per_cm3": 9.05, "formation_energy_eV_per_atom": -0.177, "band_gap_eV": 0.0, "magnetic_order": "ferrimagnetic", "net_spin_moment_μB_per_formula_unit": 0.4, "largest_atomic_spin_moment_μB": 1.19}, "notes_on_the_results": {"notes": ["Relaxed NbFe₂: space group P6_3/mmc, 12 atoms in the primitive cell, 12.52 Å³ per atom, 9.05 g/cm³", "Neighbours: Nb has 12 Fe (6 at 2.76, 3 at 2.77 and 3 at 2.80 Å) and 4 Nb (1 at 2.86 and 3 at 2.91 Å). Fe1 has 6 Fe at 2.39 Å and 6 Nb at 2.77 Å [icosahedron]. Fe2 has 6 Fe (2 at 2.30, 2 at 2.39 and 2 at 2.42 Å) and 6 Nb (4 at 2.76 and 2 at 2.80 Å) [icosahedron].", "Formation energy: −0.177 eV per atom, from bcc Nb (space group Im-3m) and ferromagnetic bcc Fe (space group Im-3m).", "Magnetism: ferrimagnetic, with a net moment of 0.40 μB per formula unit (μ₀M = 0.125 T). Spins are parallel out to 2.30 Å, and opposed in all of the Fe1–Fe2 pairs at 2.39 Å and in none of the Fe2–Fe2 pairs at 2.42 Å. The moments within atomic spheres, whose radii are about 0.4 of each atom's shortest bond and so grow with it, are Nb −0.11, Fe1 −1.19, Fe2 0.77 μB.", "This is the lowest state found from 31 collinear starts. On the structure relaxed from parallel spins, rougher runs with fewer k-points give the states these energies in meV per Fe, by the share of pairs that are opposed: parallel, 0; none of Fe2–Fe2 at 2.34 Å and all at 4.13 Å (1.1 μB on only 3/4 of the Fe), +2.2; none of Fe2–Fe2 at 2.34 Å, half of Fe1–Fe2 at 2.39 Å and all of Fe2–Fe2 at 4.13 Å, +2.2; all of Fe2–Fe2 at 2.34 Å and all at 4.13 Å (1.1 μB on only half of the Fe), +11.0. The order that ends lowest has none of Fe2–Fe2 at 2.34 Å, all of Fe1–Fe2 at 2.39 Å and none of Fe2–Fe2 at 4.13 Å opposed. The list leaves out further states, from +3.1 up.", "Band gap (PBE+D3): none, so it is a metal. The density of states at the Fermi level, averaged over about 0.1 eV, is 0.91 per eV per atom. Its spin polarisation is 13%, in favour of the majority spin."]}, "run_times": {"this_calculation": ["PBE+D3 single point, 11 runs (12 atoms): from 12 s (75 k-points, spin-polarised) to 1.7 min (320 k-points, spin-polarised, light settings) on 4 vCPUs, summing to 7.3 min.", "PBE+D3 single point, 3 runs (24 atoms, spin-polarised): from 9 s (160 k-points, light settings) to 51 s (378 k-points) on 16 vCPUs, summing to 70 s.", "PBE+D3 relaxation, 9 runs (spin-polarised): from 10 s (12 atoms, 320 k-points, 7 steps) to 94 s (24 atoms, 128 k-points, 7 steps) on 16 vCPUs, summing to 5.0 min.", "PBE+D3 single point, 14 runs (12 atoms, spin-polarised): from 17 s (245 k-points, light settings) to 5.9 min (320 k-points, light settings) on 4 vCPUs, summing to 32 min.", "PBE+D3 single point, 16 runs (spin-polarised): from 28 s (12 atoms, 320 k-points, light settings) to 4.4 min (24 atoms, 160 k-points, light settings) on 16 vCPUs, summing to 34 min.", "PBE+D3 single point, with its SCF unconverged (12 atoms, 320 k-points, spin-polarised, light settings): 1.7 min on 4 vCPUs (AMD EPYC).", "PBE+D3 relaxation (12 atoms, 320 k-points, spin-polarised, 9 steps): 51 s on 16 vCPUs (AMD EPYC).", "PBE+D3 single point with band energies (12 atoms, 756 k-points, bands at 138 k-points, spin-polarised): 35 s on 16 vCPUs (Intel Xeon).", "s-dftd3, D3 dispersion energies at several volumes (12 atoms): 1 s on 4 vCPUs (Intel Xeon).", "Together these used 14 vCPU-hours."]}}